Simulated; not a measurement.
{"formula": "V4Ru5Cu", "space_group": "P4/mmm", "property": "optical response and colour of a metal", "method": {"name": "r²SCAN", "program": "dft", "known_error": "In our tests on 21 metals, its reflectance near 633 nm missed the measured one by 4 percentage points in the median, but by 19 to 28 in copper, TiN and AuAl₂, and in an earlier test by 38 in VN."}, "notes": ["The spectrum is that of independent particles, without local fields or spin–orbit coupling. The free electrons' damping isn't calculated, but taken as 0.1 eV. The transitions between bands are smeared by 0.1 eV, and their lifetimes, which would smooth peaks and dips, are left out.", "A reflectance is a flat surface's at normal incidence, and the colour is that of its mirror reflection in daylight. They and ε are means over polarisations. The film is free-standing and has that mean ε, and the sunlight is AM1.5G. The sphere is far smaller than the wavelength, and a value for a range is a mean over photon energy.", "These are the figures of the magnetic order that is given, and can change much with that order. The plasma energy and colour can be far off if the moments are false.", "The lowest plasmon is taken as the first energy at which ε₁ rises through zero with an ε₂ under 2, or under 5 if that zero is sharp. The strongest peak of energy loss can lie far higher. Over 8 eV ε₁ often grazes zero, so the plasmon can be many eV wide, and another zero could have counted. Its energy hasn't been tested against measurement.", "The remaining notes are on the crystal's structure and ground state.", "r²SCAN can give a metal moments that are too large, or that the real one lacks, and can choose the wrong order."], "caution": "The crystal's structure or ground state is in some doubt; see the notes after the results.", "values": {"unscreened_plasma_energy_of_free_electrons_eV": 3.7, "least_unscreened_plasma_energy_over_polarisations_eV": 2.28, "polarisation_of_plasmon_and_onset": "across c", "lowest_plasmon_eV": 11.03, "interband_onset_eV": null, "reflectance_percent": {"450 nm": 65, "550 nm": 64, "633 nm": 63, "650 nm": 63}, "permittivity_at_633_nm": {"ε1": 11, "ε2": 45}, "interband_ε2": {"0.5 eV": 62, "0.75 eV": 49, "1 eV": 45, "1.25 eV": 47, "1.5 eV": 48, "2 eV": 45, "3 eV": 33, "5 eV": 11}, "colour_CIELAB": {"L*": 84, "a*": -1, "b*": -1, "C*": 1}, "sunlight_absorbed_by_an_opaque_piece_percent": 36, "daylight_through_a_10_nm_film_percent": 8, "width_of_hyperbolic_range_eV": 0.0, "absorption_of_a_small_sphere_in_water_um2_per_um3": {"400 to 700 nm": 6.5, "700 to 1350 nm": 2.5}, "mean_interband_ε2_from_800_to_2500_nm": 49}, "structure": {"cell": {"a": 3.002, "c": 14.683}, "sites": [["V", "2g", 0, 0, 0.1032], ["V", "2g", 0, 0, 0.312], ["Ru", "1c", 0.5, 0.5, 0], ["Ru", "2h", 0.5, 0.5, 0.2018], ["Ru", "2h", 0.5, 0.5, 0.3975], ["Cu", "1b", 0, 0, 0.5]], "relaxed_in": "r²SCAN", "starting_structure": "a calculated one from the Open Quantum Materials Database"}, "ground_state": {"method": "r²SCAN", "program": "dft", "energy_above_hull_meV_per_atom": 33, "magnetic_order": "ferromagnetic", "kind_of_order_is_decided_in_this_method": false}, "notes_on_the_results": {"notes": ["The free electrons' plasma energy is 3.70 eV (4.2 across c and 2.3 along c). The plasmon is given for light polarised across c, where the crystal conducts best. That polarisation's ε₁ first rises through zero at 0.69 eV, but with an ε₂ of 42 that is too damped to count as a plasmon. The lowest zero that is sharp, or has little loss, is the plasmon at 11.03 eV.", "For light polarised across c, the ε₂ of the transitions between bands is already over 1 at 0.3 eV, the lowest energy that is looked at, so no onset is given. A clear window, in which it stays under 1 just above the plasmon, is looked for only where the plasmon lies under 5 eV.", "The absorption of a small sphere of it in water has no strong, clear peak between 0.5 and 5 eV, but rises to 34 μm² per μm³ by 5 eV. The sphere's plasmon needs ε₁ near −3.5 and a small ε₂.", "From 0.3 eV, the lowest energy that is looked at, to 0.68 eV, ε₁ is negative for one polarisation and positive for another, and that is the widest of several such stretches. But to count as hyperbolic it has to be larger in size than ε₂ in both, and no such range is 0.05 eV wide. Within that stretch it comes nearest at 0.41 eV, where ε is −75 + 95i across c and 57 + 86i along c.", "The remaining notes are on the crystal's structure and ground state.", "The magnetic order is undecided, since the lowest states are too close to rank with confidence."]}, "run_times": {"this_property": ["r²SCAN single point with independent-particle optics (10 atoms, 676 k-points, 338-point k-mesh for the optics, 166 bands, k·p interpolation between the k-points, spin-polarised): 5.8 min on 4 vCPUs (AMD EPYC)."]}}